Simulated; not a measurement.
{"formula": "Sc4PS4", "space_group": "I4/m", "property": "plasma frequency and Fermi velocity", "method": {"name": "r²SCAN", "program": "The DFT code and BoltzTraP2 26.3.1", "known_error": "In our tests on 28 metals, its plasma frequencies missed the measured ones by 13% in the median and were mostly too high, most of all in the magnets Fe and FeSn, at 1.7 and 2.6 times the measured."}, "notes": ["BoltzTraP2 interpolated the bands from 414 irreducible k-points. The sums over the Fermi surface are at 300 K, without spin–orbit coupling. The plasma frequency is Drude's, unscreened. All electrons are taken to have one mean free path λ, which isn't calculated. Correlations that make electrons heavier are left out."], "structure": {"cell": {"a": 8.275, "c": 5.222}, "sites": [["Sc", "8h", 0.0999, 0.2895, 0], ["P", "2a", 0, 0, 0], ["S", "8h", 0.1923, 0.6008, 0]], "relaxed_in": "r²SCAN", "starting_structure": "a calculated one from the Alexandria database"}, "values": {"plasma_frequency_eV": 2.96, "rms_fermi_velocity_1e5_m_per_s": 4.95, "resistivity_times_mean_free_path_1e-16_ohm_m2": 28.4, "lowest_plasma_frequency_eV": 2.89, "highest_plasma_frequency_eV": 3.08, "resistivity_times_mean_free_path_along_best_axis_1e-16_ohm_m2": 26.8, "resistivity_times_mean_free_path_along_worst_axis_1e-16_ohm_m2": 29.2}, "ground_state": {"method": "r²SCAN", "program": "dft", "energy_above_hull_meV_per_atom": 83, "magnetic_order": "none"}, "notes_on_the_results": {"notes": ["The plasma frequency is 2.89 eV in the ab plane and 3.08 along c, with a root mean square of 2.96. On their own k-mesh, these sums have 0.27 states per eV and atom at the Fermi level.", "The resistivity times λ is 29.2 × 10⁻¹⁶ Ω m² in the ab plane and 26.8 along c, with a harmonic mean of 28.4."]}, "run_times": {"this_property": ["r²SCAN single point with band energies (9 atoms, 256 k-points, bands at 60 k-points): 7 s on 4 vCPUs (AMD EPYC).", "r²SCAN single point with band energies, 4 runs (9 atoms, 256 k-points): from 8 s (bands at 168 k-points) to 16 s (bands at 414 k-points) on 16 vCPUs, summing to 43 s.", "BoltzTraP2, band interpolation and Boltzmann transport, 3 runs (9 atoms, 3 bands): from 3 s (60 irreducible k-points) to 3 s (414 irreducible k-points) on 4 vCPUs (Intel Xeon), summing to 9 s.", "Together these used 13 vCPU-minutes."]}}